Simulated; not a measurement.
{"material": "amorphous Sr₀.₈Hf₀.₂O₀.₇₃N₀.₃₁ on SiGe", "family": "amorphous insulators on silicon, germanium and other cubic channels", "design": {"channel": "SiGe", "host": "Sr", "guest": "Hf", "share": 0.2, "nitrogen": 0.3}, "what": "one periodic stack of amorphous Sr₀.₈Hf₀.₂O₀.₇₃N₀.₃₁ and SiGe(001), with two interfaces", "formula": "Hf12Sr47Ge44N22O54Si44", "method": "A stack is periodic, with two abrupt interfaces on SiGe(001), and has no native oxide, interlayer, hydrogen or fixed charge. The insulator has just enough extra anions to take the electrons of the faces' cut bonds. The channel is an unstrained, ordered cell of eight atoms, and not a random alloy. The insulator was melted and quenched between the faces by the learned potential PET-MAD, with every mass set to 25 u, under restraints that keep the channel whole, its back bonds free of anions, the anions apart and the film unpolarised. Then r²SCAN relaxed it for up to about eight steps at one k-point, with the channel's inner planes held, and lined up the two sides by the potentials at their atoms. The insulator's edges are medians over 6 cells of the glass alone, which PET-MAD quenched and r²SCAN relaxed. They are from PBE0 with 1/ε∞ of exact exchange, in one snapshot of PET-MAD's zero-point and 300 K vibrations. The channel's edges are HSE06's at r²SCAN's lattice, with the valence edge raised as spin–orbit coupling raises r²SCAN's. The code is our DFT code, but for the channel's lattice and spin–orbit shift and the glass's ε∞, which are VASP's.", "check_against_measurements": {"summary": "This method failed its check, against internal photoemission from one group on 12 channels and photoemission from seven groups on silicon. Between channels, a change in the insulator's conduction edge over the channel's valence edge was 0.68 eV off (root mean square), where 0.5 was allowed and predicting no change gives 0.70. A change of insulator was 0.69 eV off for electrons, against 0.64, and 0.87 for holes, against 0.92. Without silica, both were about twice as far off as predicting no change. Against internal photoemission, the conduction edges of insulators other than silica lay 0.5 eV too low on silicon, on average, and 0.5 eV too high on germanium. Barriers for holes were 0.7 eV too high on average, and Al₂O₃'s and HfO₂'s on silicon 0.9 to 2.3 eV too high. Nine of the alloy channels weren't compared, SiGe among them. The channel's gap, which the barrier for electrons subtracts, is unchecked, as are the density, the permittivity and the bonds.", "properties": {}}, "caveats": ["The potential feels no long-range field, and it sets where the ions near the interface end up, and so the interface's dipole. Melting eight pairs again in r²SCAN moved their mean barriers by up to 0.7 eV, and the standard errors leave that out.", "A stack has a gap if r²SCAN gives it over 0.3 eV at its one k-point. The others are averaged in, and the mean is unsound if they are the majority.", "By our own rule, a cell is partly crystallised if its cations' strongest Bragg peak is over half a perfect crystal's. Glassy ones have 0.15 to 0.4 of it, and some lie between.", "The hybrid's gaps of these glasses can miss those of real films by about 2 eV either way. Silica's is 9.9 eV against a measured 8.9 (Afanas'ev and Stesmans, 2000)."], "this_stack": {"electron_barrier_ev": null, "hole_barrier_ev": null, "r2scan_gap_at_one_k_point_ev": 0.039}, "mean_of_all_stacks": {"electron_barrier_ev": null, "hole_barrier_ev": null, "percent_with_a_gap": 30.0}, "partly_crystallised": false, "strongest_bragg_peak_of_the_cations": 0.246, "mean_atom_of_the_channel_faces": {"bonds_to_insulator_anions": 1.75, "bonds_to_insulator_cations": 0.0, "bonds_along_the_face": 0.125, "share_with_under_four_bonds": 0.125}, "largest_force_left_ev_angstrom": 0.115, "quench_ps": 13.8, "structure_from_learned_potential": {"lattice_angstrom": [[11.106, 0.0, 0.0], [0.0, 11.106, 0.0], [0.0, 0.0, 36.652]], "sites_fractional": [["Si", 0.9783, 0.9825, 0.383], ["Ge", 0.2544, 0.2784, 0.3759], ["Si", 0.9429, 0.4593, 0.3757], ["Ge", 0.2801, 0.757, 0.3844], ["Si", 0.4801, 0.9839, 0.3855], ["Ge", 0.7872, 0.2965, 0.38], ["Si", 0.4963, 0.471, 0.3739], ["Ge", 0.7618, 0.7694, 0.3785], ["Si", 0.1086, 0.385, 0.3397], ["Ge", 0.3729, 0.1177, 0.3437], ["Si", 0.124, 0.8731, 0.3465], ["Ge", 0.3899, 0.6274, 0.3412], ["Si", 0.636, 0.367, 0.338], ["Ge", 0.8839, 0.1333, 0.3438], ["Si", 0.6166, 0.8837, 0.3429], ["Ge", 0.8704, 0.6227, 0.3399], ["Si", 0.004, 0.2485, 0.3025], ["Ge", 0.2433, 0.9967, 0.305], ["Si", 0.0056, 0.7488, 0.3053], ["Ge", 0.2482, 0.5066, 0.3041], ["Si", 0.5017, 0.2431, 0.3041], ["Ge", 0.7491, 0.0072, 0.3055], ["Si", 0.5071, 0.7541, 0.3031], ["Ge", 0.7451, 0.5024, 0.301], ["Si", 0.1223, 0.125, 0.2651], ["Ge", 0.3778, 0.375, 0.2651], ["Si", 0.1223, 0.625, 0.2651], ["Ge", 0.3778, 0.875, 0.2651], ["Si", 0.6223, 0.125, 0.2651], ["Ge", 0.8778, 0.375, 0.2651], ["Si", 0.6223, 0.625, 0.2651], ["Ge", 0.8778, 0.875, 0.2651], ["Si", 0.0027, 0.0, 0.2273], ["Ge", 0.2472, 0.25, 0.2273], ["Si", 0.0027, 0.5, 0.2273], ["Ge", 0.2472, 0.75, 0.2273], ["Si", 0.5027, 0.0, 0.2273], ["Ge", 0.7472, 0.25, 0.2273], ["Si", 0.5027, 0.5, 0.2273], ["Ge", 0.7472, 0.75, 0.2273], ["Si", 0.1223, 0.375, 0.1894], ["Ge", 0.3778, 0.125, 0.1894], ["Si", 0.1223, 0.875, 0.1894], ["Ge", 0.3778, 0.625, 0.1894], ["Si", 0.6223, 0.375, 0.1894], ["Ge", 0.8778, 0.125, 0.1894], ["Si", 0.6223, 0.875, 0.1894], ["Ge", 0.8778, 0.625, 0.1894], ["Si", 0.0027, 0.25, 0.1515], ["Ge", 0.2472, 0.0, 0.1515], ["Si", 0.0027, 0.75, 0.1515], ["Ge", 0.2472, 0.5, 0.1515], ["Si", 0.5027, 0.25, 0.1515], ["Ge", 0.7472, 0.0, 0.1515], ["Si", 0.5027, 0.75, 0.1515], ["Ge", 0.7472, 0.5, 0.1515], ["Si", 0.1223, 0.125, 0.1136], ["Ge", 0.3778, 0.375, 0.1136], ["Si", 0.1223, 0.625, 0.1136], ["Ge", 0.3778, 0.875, 0.1136], ["Si", 0.6223, 0.125, 0.1136], ["Ge", 0.8778, 0.375, 0.1136], ["Si", 0.6223, 0.625, 0.1136], ["Ge", 0.8778, 0.875, 0.1136], ["Si", 0.9986, 0.0037, 0.0751], ["Ge", 0.2455, 0.2506, 0.0741], ["Si", 0.0029, 0.4976, 0.0758], ["Ge", 0.2483, 0.7498, 0.0754], ["Si", 0.4995, 0.0024, 0.0748], ["Ge", 0.7547, 0.2441, 0.0758], ["Si", 0.5036, 0.4985, 0.0759], ["Ge", 0.7423, 0.7567, 0.0759], ["Si", 0.1091, 0.3662, 0.0355], ["Ge", 0.3785, 0.1272, 0.0354], ["Si", 0.1196, 0.8771, 0.0391], ["Ge", 0.3814, 0.6244, 0.038], ["Si", 0.6253, 0.3672, 0.0406], ["Ge", 0.8712, 0.1174, 0.034], ["Si", 0.6234, 0.8856, 0.0359], ["Ge", 0.8806, 0.6328, 0.0412], ["Si", 0.0063, 0.2202, 0.9923], ["Ge", 0.223, 0.017, 0.9995], ["Si", 0.0208, 0.7346, 0.0026], ["Ge", 0.2272, 0.5155, 0.0032], ["Si", 0.5339, 0.2299, 0.9998], ["Ge", 0.7321, 0.0104, 0.9907], ["Si", 0.5192, 0.7386, 0.001], ["Ge", 0.7361, 0.5178, 0.0062], ["Sr", 0.2503, 0.7589, 0.9447], ["Sr", 0.1067, 0.9876, 0.6877], ["N", 0.5512, 0.7074, 0.8446], ["Sr", 0.5087, 0.9759, 0.6132], ["O", 0.3364, 0.0664, 0.5796], ["O", 0.2691, 0.6718, 0.4245], ["Hf", 0.3103, 0.1993, 0.5443], ["Sr", 0.6242, 0.4047, 0.5323], ["O", 0.4807, 0.2044, 0.8049], ["O", 0.6213, 0.6319, 0.9911], ["O", 0.9523, 0.1938, 0.712], ["O", 0.228, 0.1727, 0.8196], ["N", 0.3589, 0.1633, 0.4933], ["Sr", 0.0338, 0.6833, 0.542], ["Sr", 0.495, 0.5427, 0.7674], ["Sr", 0.3283, 0.7257, 0.837], ["Sr", 0.5482, 0.0524, 0.487], ["Sr", 0.0068, 0.4969, 0.9487], ["N", 0.621, 0.1302, 0.9767], ["O", 0.3127, 0.4259, 0.7547], ["O", 0.3482, 0.7108, 0.7701], ["Hf", 0.6557, 0.8557, 0.6994], ["Sr", 0.1145, 0.0009, 0.5819], ["O", 0.6177, 0.9628, 0.8797], ["N", 0.1263, 0.636, 0.9894], ["O", 0.1863, 0.7877, 0.8843], ["N", 0.8416, 0.8668, 0.6917], ["O", 0.8281, 0.366, 0.6681], ["O", 0.6409, 0.491, 0.6118], ["Sr", 0.7972, 0.8133, 0.6178], ["O", 0.9854, 0.2941, 0.4766], ["N", 0.9467, 0.2741, 0.9525], ["Sr", 0.2837, 0.2485, 0.9491], ["N", 0.1144, 0.1212, 0.9798], ["Hf", 0.3499, 0.0899, 0.7909], ["O", 0.3442, 0.934, 0.8175], ["Hf", 0.4023, 0.0746, 0.6981], ["O", 0.7172, 0.7174, 0.4227], ["O", 0.6368, 0.2607, 0.4831], ["N", 0.7734, 0.1662, 0.7977], ["Sr", 0.1692, 0.2596, 0.6349], ["O", 0.9412, 0.8671, 0.5679], ["Sr", 0.8606, 0.4572, 0.6098], ["O", 0.9003, 0.6805, 0.4942], ["Sr", 0.9136, 0.0153, 0.831], ["O", 0.5366, 0.4048, 0.7186], ["O", 0.1046, 0.4328, 0.5979], ["Sr", 0.8405, 0.037, 0.7463], ["Sr", 0.1522, 0.4892, 0.4485], ["O", 0.0313, 0.0873, 0.6347], ["Sr", 0.1094, 0.21, 0.7613], ["N", 0.1364, 0.4839, 0.518], ["O", 0.5292, 0.0632, 0.4186], ["N", 0.5367, 0.4313, 0.885], ["Sr", 0.5222, 0.3018, 0.6215], ["O", 0.0208, 0.0318, 0.4229], ["Sr", 0.1566, 0.8481, 0.7692], ["Hf", 0.2381, 0.4768, 0.5639], ["Sr", 0.1517, 0.1451, 0.4661], ["Hf", 0.9702, 0.2668, 0.8975], ["O", 0.5433, 0.4949, 0.4148], ["O", 0.885, 0.5713, 0.717], ["Hf", 0.7019, 0.8214, 0.8597], ["N", 0.1171, 0.7518, 0.7035], ["N", 0.1229, 0.1968, 0.5431], ["Sr", 0.5336, 0.8472, 0.7834], ["Sr", 0.4793, 0.6347, 0.61], ["N", 0.7554, 0.9785, 0.4928], ["Sr", 0.6094, 0.229, 0.7511], ["Hf", 0.9471, 0.7134, 0.6892], ["Sr", 0.7935, 0.5355, 0.4576], ["O", 0.6667, 0.1363, 0.6087], ["N", 0.3703, 0.2357, 0.6731], ["Hf", 0.3507, 0.3999, 0.7006], ["O", 0.6941, 0.4999, 0.8062], ["Sr", 0.1647, 0.5852, 0.6454], ["O", 0.8067, 0.2688, 0.8791], ["Sr", 0.6558, 0.5361, 0.6811], ["Sr", 0.819, 0.6655, 0.775], ["Sr", 0.4682, 0.2819, 0.442], ["Sr", 0.9998, 0.6869, 0.8642], ["Sr", 0.5086, 0.6777, 0.4445], ["O", 0.2607, 0.4723, 0.9559], ["N", 0.3822, 0.3602, 0.5665], ["O", 0.9614, 0.7789, 0.9638], ["N", 0.3793, 0.5474, 0.6689], ["Sr", 0.3679, 0.7514, 0.6989], ["N", 0.2796, 0.0703, 0.7406], ["Sr", 0.4918, 0.9991, 0.9321], ["O", 0.8562, 0.3855, 0.5472], ["N", 0.6047, 0.0545, 0.6994], ["Sr", 0.9669, 0.9803, 0.9354], ["O", 0.9393, 0.6541, 0.6378], ["Hf", 0.0188, 0.3422, 0.5269], ["O", 0.0365, 0.4275, 0.8859], ["O", 0.372, 0.1557, 0.8974], ["Sr", 0.7186, 0.7653, 0.5224], ["O", 0.0355, 0.1071, 0.8841], ["O", 0.9869, 0.3962, 0.7627], ["O", 0.7558, 0.8562, 0.8103], ["Sr", 0.8584, 0.3565, 0.8127], ["O", 0.8633, 0.862, 0.8864], ["O", 0.2648, 0.64, 0.5836], ["O", 0.7665, 0.6431, 0.881], ["O", 0.2822, 0.965, 0.9564], ["Sr", 0.8131, 0.1716, 0.4576], ["O", 0.7835, 0.5044, 0.9596], ["Sr", 0.471, 0.5192, 0.9431], ["Sr", 0.7622, 0.7297, 0.943], ["O", 0.9713, 0.5098, 0.416], ["Sr", 0.6358, 0.1594, 0.8486], ["N", 0.8762, 0.8763, 0.3888], ["O", 0.0356, 0.6903, 0.802], ["O", 0.4739, 0.7679, 0.9594], ["O", 0.4825, 0.3232, 0.9689], ["N", 0.1305, 0.4073, 0.6909], ["Sr", 0.2295, 0.0171, 0.8714], ["Hf", 0.6338, 0.5513, 0.8554], ["Hf", 0.9591, 0.3796, 0.7074], ["Sr", 0.7872, 0.0381, 0.557], ["Sr", 0.697, 0.3133, 0.9346], ["O", 0.6273, 0.7162, 0.7371], ["O", 0.614, 0.5921, 0.4964], ["O", 0.0219, 0.0076, 0.7762], ["N", 0.5568, 0.9911, 0.7327], ["N", 0.5841, 0.7816, 0.6563], ["Sr", 0.365, 0.3124, 0.8523], ["O", 0.3304, 0.9508, 0.6675], ["O", 0.6462, 0.8694, 0.5742], ["Sr", 0.8927, 0.8544, 0.4555], ["Sr", 0.8206, 0.1456, 0.6569], ["Sr", 0.142, 0.5565, 0.7536], ["O", 0.2292, 0.2872, 0.4233], ["O", 0.3971, 0.8691, 0.4004], ["O", 0.3877, 0.3735, 0.3791]]}, "structure_after_r2scan": {"lattice_angstrom": [[11.106, 0.0, 0.0], [0.0, 11.106, 0.0], [0.0, 0.0, 36.652]], "sites_fractional": [["Si", 0.976, 0.9818, 0.383], ["Ge", 0.2577, 0.2776, 0.3758], ["Si", 0.9405, 0.4563, 0.3762], ["Ge", 0.2778, 0.7561, 0.3845], ["Si", 0.4795, 0.9815, 0.3848], ["Ge", 0.7858, 0.2954, 0.3809], ["Si", 0.4982, 0.4703, 0.3739], ["Ge", 0.7577, 0.768, 0.3782], ["Si", 0.1093, 0.383, 0.3401], ["Ge", 0.3736, 0.1171, 0.3432], ["Si", 0.1238, 0.8726, 0.3459], ["Ge", 0.3885, 0.6267, 0.3411], ["Si", 0.6372, 0.3659, 0.3377], ["Ge", 0.8797, 0.1349, 0.343], ["Si", 0.6149, 0.8828, 0.3419], ["Ge", 0.8708, 0.6209, 0.3396], ["Si", 0.0037, 0.2478, 0.3025], ["Ge", 0.2433, 0.996, 0.3045], ["Si", 0.0044, 0.7489, 0.3055], ["Ge", 0.2474, 0.5048, 0.3044], ["Si", 0.5018, 0.244, 0.3042], ["Ge", 0.7489, 0.0051, 0.3054], ["Si", 0.5055, 0.7531, 0.3028], ["Ge", 0.7448, 0.5012, 0.3007], ["Si", 0.1223, 0.125, 0.2651], ["Ge", 0.3778, 0.375, 0.2651], ["Si", 0.1223, 0.625, 0.2651], ["Ge", 0.3778, 0.875, 0.2651], ["Si", 0.6223, 0.125, 0.2651], ["Ge", 0.8778, 0.375, 0.2651], ["Si", 0.6223, 0.625, 0.2651], ["Ge", 0.8778, 0.875, 0.2651], ["Si", 0.0027, 0.0, 0.2273], ["Ge", 0.2472, 0.25, 0.2273], ["Si", 0.0027, 0.5, 0.2273], ["Ge", 0.2472, 0.75, 0.2273], ["Si", 0.5027, 0.0, 0.2273], ["Ge", 0.7472, 0.25, 0.2273], ["Si", 0.5027, 0.5, 0.2273], ["Ge", 0.7472, 0.75, 0.2273], ["Si", 0.1223, 0.375, 0.1894], ["Ge", 0.3778, 0.125, 0.1894], ["Si", 0.1223, 0.875, 0.1894], ["Ge", 0.3778, 0.625, 0.1894], ["Si", 0.6223, 0.375, 0.1894], ["Ge", 0.8778, 0.125, 0.1894], ["Si", 0.6223, 0.875, 0.1894], ["Ge", 0.8778, 0.625, 0.1894], ["Si", 0.0027, 0.25, 0.1515], ["Ge", 0.2472, 0.0, 0.1515], ["Si", 0.0027, 0.75, 0.1515], ["Ge", 0.2472, 0.5, 0.1515], ["Si", 0.5027, 0.25, 0.1515], ["Ge", 0.7472, 0.0, 0.1515], ["Si", 0.5027, 0.75, 0.1515], ["Ge", 0.7472, 0.5, 0.1515], ["Si", 0.1223, 0.125, 0.1136], ["Ge", 0.3778, 0.375, 0.1136], ["Si", 0.1223, 0.625, 0.1136], ["Ge", 0.3778, 0.875, 0.1136], ["Si", 0.6223, 0.125, 0.1136], ["Ge", 0.8778, 0.375, 0.1136], ["Si", 0.6223, 0.625, 0.1136], ["Ge", 0.8778, 0.875, 0.1136], ["Si", 0.9998, 0.0028, 0.0753], ["Ge", 0.2458, 0.2499, 0.0742], ["Si", 0.003, 0.4974, 0.0759], ["Ge", 0.2483, 0.7495, 0.0756], ["Si", 0.4996, 0.0015, 0.0752], ["Ge", 0.7547, 0.2446, 0.0763], ["Si", 0.5034, 0.4988, 0.0762], ["Ge", 0.7431, 0.7555, 0.0763], ["Si", 0.1096, 0.3655, 0.0354], ["Ge", 0.3801, 0.1271, 0.0355], ["Si", 0.1208, 0.8761, 0.0387], ["Ge", 0.381, 0.624, 0.0379], ["Si", 0.6248, 0.3669, 0.0409], ["Ge", 0.8737, 0.1191, 0.0348], ["Si", 0.6251, 0.8856, 0.037], ["Ge", 0.8819, 0.6333, 0.0411], ["Si", 0.0093, 0.2192, 0.9931], ["Ge", 0.2259, 0.0164, 0.9991], ["Si", 0.0228, 0.733, 0.0022], ["Ge", 0.2279, 0.5141, 0.003], ["Si", 0.5361, 0.2292, 0.0002], ["Ge", 0.7359, 0.0081, 0.9923], ["Si", 0.5219, 0.7382, 0.0022], ["Ge", 0.7366, 0.5166, 0.0071], ["Sr", 0.2566, 0.7586, 0.9465], ["Sr", 0.1197, 0.9752, 0.6879], ["N", 0.5721, 0.7, 0.8408], ["Sr", 0.5195, 0.9641, 0.6131], ["O", 0.3472, 0.0559, 0.5796], ["O", 0.2653, 0.6728, 0.4249], ["Hf", 0.3228, 0.1869, 0.544], ["Sr", 0.6262, 0.3989, 0.532], ["O", 0.4948, 0.1929, 0.8065], ["O", 0.6228, 0.6311, 0.9921], ["O", 0.9654, 0.1805, 0.7127], ["O", 0.238, 0.1672, 0.821], ["N", 0.3697, 0.1501, 0.492], ["Sr", 0.0289, 0.6719, 0.5401], ["Sr", 0.5101, 0.5385, 0.7688], ["Sr", 0.3487, 0.7186, 0.8386], ["Sr", 0.5615, 0.0523, 0.4854], ["Sr", 0.0031, 0.4937, 0.9506], ["N", 0.626, 0.1299, 0.9779], ["O", 0.3274, 0.4196, 0.7561], ["O", 0.3653, 0.7079, 0.7705], ["Hf", 0.6769, 0.8414, 0.6997], ["Sr", 0.1243, 0.9905, 0.5815], ["O", 0.6315, 0.945, 0.8827], ["N", 0.1272, 0.6342, 0.9886], ["O", 0.2038, 0.7816, 0.8846], ["N", 0.8595, 0.8528, 0.691], ["O", 0.8402, 0.3529, 0.6686], ["O", 0.657, 0.4811, 0.6118], ["Sr", 0.8076, 0.7959, 0.6166], ["O", 0.0043, 0.2892, 0.476], ["N", 0.947, 0.2714, 0.9533], ["Sr", 0.2885, 0.2443, 0.949], ["N", 0.1169, 0.1206, 0.9799], ["Hf", 0.3603, 0.0832, 0.7939], ["O", 0.3609, 0.9279, 0.8198], ["Hf", 0.4161, 0.0703, 0.6996], ["O", 0.7116, 0.7192, 0.4225], ["O", 0.6469, 0.2603, 0.4811], ["N", 0.785, 0.154, 0.7978], ["Sr", 0.1869, 0.2476, 0.6364], ["O", 0.9494, 0.8604, 0.567], ["Sr", 0.8767, 0.442, 0.6099], ["O", 0.8912, 0.6705, 0.4932], ["Sr", 0.9343, 0.0069, 0.8319], ["O", 0.5524, 0.397, 0.7205], ["O", 0.1243, 0.4172, 0.598], ["Sr", 0.8604, 0.0234, 0.7476], ["Sr", 0.1466, 0.477, 0.4495], ["O", 0.0455, 0.0768, 0.6349], ["Sr", 0.1261, 0.2038, 0.7606], ["N", 0.1442, 0.4783, 0.5188], ["O", 0.5315, 0.0588, 0.418], ["N", 0.5384, 0.4386, 0.8855], ["Sr", 0.5379, 0.291, 0.6207], ["O", 0.015, 0.0294, 0.4233], ["Sr", 0.1717, 0.8349, 0.77], ["Hf", 0.2533, 0.4675, 0.5636], ["Sr", 0.1619, 0.1341, 0.4652], ["Hf", 0.9741, 0.2624, 0.8989], ["O", 0.5487, 0.4938, 0.4145], ["O", 0.8998, 0.5598, 0.7169], ["Hf", 0.7202, 0.8128, 0.8595], ["N", 0.1325, 0.7404, 0.7036], ["N", 0.1373, 0.1856, 0.5415], ["Sr", 0.5498, 0.8404, 0.7839], ["Sr", 0.4943, 0.6242, 0.6121], ["N", 0.7619, 0.973, 0.4919], ["Sr", 0.624, 0.2251, 0.7538], ["Hf", 0.9636, 0.7001, 0.6884], ["Sr", 0.7772, 0.5282, 0.4541], ["O", 0.6793, 0.1218, 0.6095], ["N", 0.3901, 0.2278, 0.6738], ["Hf", 0.3699, 0.3914, 0.7024], ["O", 0.7092, 0.4859, 0.8072], ["Sr", 0.1807, 0.5698, 0.6456], ["O", 0.8109, 0.2578, 0.8801], ["Sr", 0.6755, 0.5205, 0.682], ["Sr", 0.8341, 0.6535, 0.7754], ["Sr", 0.4737, 0.2775, 0.4408], ["Sr", 0.0166, 0.6783, 0.8655], ["Sr", 0.4987, 0.6752, 0.4436], ["O", 0.2642, 0.4671, 0.9564], ["N", 0.3967, 0.3478, 0.5651], ["O", 0.9619, 0.7778, 0.9637], ["N", 0.3943, 0.5375, 0.6706], ["Sr", 0.3785, 0.7418, 0.6998], ["N", 0.2998, 0.0632, 0.7423], ["Sr", 0.5015, 0.9947, 0.9342], ["O", 0.8686, 0.3669, 0.5478], ["N", 0.6259, 0.0373, 0.7003], ["Sr", 0.9705, 0.9774, 0.9362], ["O", 0.9549, 0.6408, 0.6371], ["Hf", 0.0319, 0.3316, 0.5271], ["O", 0.0369, 0.4231, 0.8871], ["O", 0.3883, 0.1512, 0.8977], ["Sr", 0.7108, 0.7558, 0.5205], ["O", 0.0468, 0.1064, 0.8854], ["O", 0.9979, 0.3842, 0.7633], ["O", 0.7711, 0.8542, 0.81], ["Sr", 0.8713, 0.3443, 0.8137], ["O", 0.8832, 0.8578, 0.8841], ["O", 0.2863, 0.6255, 0.5851], ["O", 0.7767, 0.64, 0.8825], ["O", 0.2854, 0.9681, 0.9553], ["Sr", 0.8289, 0.1722, 0.4583], ["O", 0.7811, 0.5002, 0.9603], ["Sr", 0.4733, 0.5183, 0.9448], ["Sr", 0.7619, 0.7285, 0.9444], ["O", 0.9665, 0.507, 0.4166], ["Sr", 0.6487, 0.1397, 0.85], ["N", 0.8729, 0.8756, 0.3866], ["O", 0.0475, 0.6802, 0.8022], ["O", 0.4785, 0.7694, 0.9604], ["O", 0.4855, 0.3184, 0.9682], ["N", 0.1424, 0.3929, 0.6919], ["Sr", 0.2419, 0.0111, 0.8744], ["Hf", 0.6479, 0.5451, 0.8558], ["Hf", 0.9711, 0.3671, 0.7079], ["Sr", 0.7958, 0.0267, 0.5577], ["Sr", 0.698, 0.311, 0.9351], ["O", 0.644, 0.7076, 0.7381], ["O", 0.6054, 0.5848, 0.495], ["O", 0.0423, 1.0, 0.7767], ["N", 0.578, 0.9885, 0.7314], ["N", 0.6016, 0.7745, 0.6568], ["Sr", 0.3806, 0.3088, 0.8533], ["O", 0.3438, 0.948, 0.6694], ["O", 0.6554, 0.858, 0.5737], ["Sr", 0.8907, 0.8443, 0.4541], ["Sr", 0.8392, 0.1331, 0.6566], ["Sr", 0.1525, 0.5447, 0.7535], ["O", 0.2353, 0.2805, 0.4232], ["O", 0.395, 0.8681, 0.3998], ["O", 0.3895, 0.3735, 0.379]]}, "definitions": "The barrier for holes is the channel's valence edge less the insulator's, and that for electrons is the insulator's conduction edge less the channel's. By our own rule, the glass's valence edge passes over one filled level for every 20 anions, which in oxides usually puts it 0.2 to 0.7 eV under the highest, and with nitrogen can put it further. Its conduction edge passes over up to as many empty levels that are spread over fewer than ten atoms.", "notes_on_the_results": {"why_null": "Most of this design's stacks have no gap, so charge can cross their interfaces and pin the line-up. The mean barriers are left null, as are those of each stack with no gap."}, "run_times": ["r²SCAN and HSE06 on the channel's crystal in our DFT code (8 atoms): 40 s on 16 vCPUs (AMD EPYC).", "melt, quench and vibrations of the glass with PET-MAD, 6 runs (102 atoms): 1,720 to 3,117 s each on 4 vCPUs (AMD EPYC).", "r²SCAN relaxation of the glass in our DFT code, 6 runs (102 atoms): 354 to 1,417 s each on 16 vCPUs (Intel Xeon).", "levels of the glass in our DFT code, once with HSE06 and twice with dielectric-dependent PBE0, 6 runs (102 atoms): 553 to 1,853 s each on 16 vCPUs (AMD EPYC, Intel Xeon).", "melt and quench of the insulator on the channel with PET-MAD, 10 runs (223 atoms): 496 to 1,377 s each on 16 vCPUs (AMD EPYC, Intel Xeon).", "r²SCAN relaxation of the stack in our DFT code, 10 runs (223 atoms): 340 to 1,038 s each on 16 vCPUs (AMD EPYC, Intel Xeon)."]}